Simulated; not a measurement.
{"material": "amorphous SiO₂/largely crystalline HfO₂ with an oxide layer of 50% B and 50% Mg", "family": "dipole layers between amorphous silica and largely crystalline hafnia", "design": {"dopant": "Mg", "codopant": "B", "share": 50}, "added_cations_1e14_per_cm2": {"B": 3.63, "Mg": 3.63}, "method": "Learned potentials made this structure. NEP89 quenched the two films, and PET-MAD relaxed them, and then, with every mass set to 25 u, melted the middle of the stack at 5000 K, held it at 3200 K for 4.5 ps, cooled it to 1400 K in 9 ps and then to 100 K, and relaxed it. r²SCAN at 500 eV (PAW, Γ point, dipole correction) then relaxed it for up to 12 steps, towards 0.12 eV/Å. Atoms tagged 0 stayed where the potentials put them, and those tagged 2 moved as one body. The undoped stacks' and crystalline oxides' values were calculated beforehand in the DFT code, with the same PAW files. A threshold shift is the vacuum step of a blank, which is the same stack with a layer of HfO₂, less this stack's.", "check_against_measurements": "This method missed its check: for six elements, differences between mean shifts were 0.32 V off, where 0.25 was allowed and predicting no change gives 0.44. That supports a large change's direction, and not its size. The other quantities are unchecked.", "limits": "There is no silicon channel, gate metal or fixed charge, and the layer was put at the interface by hand. The potentials have no explicit long-range electrostatics. PET-MAD's energies favour large dipoles more than r²SCAN's do, so it probably exaggerates differences between layers. The slab's free faces can set its gap. The melt's height is fixed by an assumed volume for each oxide, which the added thickness mostly repeats.", "note": "This is one small glass. Its step scatters from glass to glass by 0.6 to 1.2 V, depending on the layer, so only the mean of many is a prediction. A state's shares are as the DFT code divides it among the atoms, and another division would give other shares.", "zero_of_the_shifts": "The blank only adds HfO₂ to HfO₂, which should shift nothing, yet its vacuum step lies 0.26 ± 0.05 V from that of the stack with no layer, for an unknown cause. So the zero of these shifts is unsure by about that much, and those from the blank were mostly more negative than the measured ones. This layer's mean shift is negative from the blank and positive from the stack with no layer, so the calculation doesn't show which way it moves a threshold.", "threshold_shift_of_all_cells_V": {"mean": -0.23, "standard_error": 0.079, "cells": 127, "mean_from_the_stack_with_no_layer": 0.039}, "r2SCAN": {"vacuum_step_hafnia_less_silica_eV": -1.846, "slab_gap_eV": 3.257, "highest_filled_state_shares": {"O": 0.94, "Si": 0.04, "Hf": 0.01, "Mg": 0.01, "B": 0.0}, "lowest_empty_state_shares": {"O": 0.39, "Si": 0.0, "Hf": 0.61, "Mg": 0.0, "B": 0.0}, "threshold_shift_V": -0.015, "largest_force_left_eV_per_angstrom": 0.096, "dopants": {"B": {"effective_coordination_number": 2.87, "oxygen_bond_angstrom": 1.373, "share_of_its_oxygens_on_Si": 0.08, "share_of_its_oxygens_on_Hf": 0.75}, "Mg": {"effective_coordination_number": 3.66, "oxygen_bond_angstrom": 1.991, "share_of_its_oxygens_on_Si": 0.43, "share_of_its_oxygens_on_Hf": 0.57}}, "Si_O_Si_bridges": 45, "oxygens_on_one_Si": 6, "O_O_bonds": 0}, "structure_from_the_learned_potentials": {"cell_angstrom": [10.5, 10.5, 28.0], "elements": "O O O O Si O Si O O O O O Si O O Si Si Si O Si Si O O O Si O Si O O Si O O O Si O O O O O Si Si O O Si O O O O O Si Si O O O O O O Si Si O Si O O O Si Si O O Si O O Si O Hf Hf O O O O O O O O O O O O Hf O O Hf Hf O O O Hf Hf O O Hf O Hf Hf O Hf Hf Hf Hf O O Hf O Hf O O O O O O O O O O Hf O O O O Hf Hf Hf Hf O O O O Hf O Hf O O Hf O O O O Mg O Mg Mg B Mg B O O O O O B O B O", "tags": "010011110010000101000110111100010010000011101100100010111111000110101101212112222211122112221222111211121121112222121111211121222112122222212111111111111111111111", "positions_angstrom": [[7.958, 3.794, 7.485], [6.002, 8.46, 9.866], [5.118, 6.359, 5.185], [9.864, 5.05, 5.934], [2.968, 9.598, 9.448], [0.961, 2.794, 9.686], [3.404, 4.985, 10.496], [6.548, 2.501, 11.861], [9.252, 0.925, 7.636], [0.346, 1.408, 5.504], [2.046, 5.515, 11.235], [6.62, 9.999, 7.499], [1.799, 3.466, 8.448], [5.679, 4.941, 7.274], [5.818, 0.955, 5.326], [0.526, 6.084, 11.542], [1.825, 1.175, 6.181], [4.828, 7.719, 10.726], [1.164, 7.209, 6.392], [4.845, 2.131, 5.877], [5.746, 4.946, 5.641], [6.346, 3.719, 9.55], [9.084, 2.281, 11.932], [1.703, 10.051, 6.187], [9.684, 3.491, 12.865], [2.518, 8.932, 16.921], [7.292, 6.644, 11.685], [6.828, 5.078, 11.815], [5.318, 7.782, 7.515], [0.31, 5.913, 6.966], [3.46, 8.271, 5.84], [0.412, 3.3, 13.927], [8.858, 8.914, 8.666], [5.643, 9.071, 8.448], [3.473, 8.628, 10.717], [2.117, 8.838, 8.265], [7.311, 4.863, 5.176], [4.976, 3.59, 5.125], [1.847, 2.175, 7.469], [2.095, 8.552, 6.667], [9.296, 7.406, 9.304], [0.406, 7.139, 12.789], [7.875, 0.818, 9.974], [9.296, 1.217, 6.007], [8.213, 7.175, 12.893], [3.137, 4.093, 9.164], [4.357, 10.012, 8.766], [9.771, 6.56, 7.991], [8.019, 6.854, 10.232], [6.4, 3.652, 7.958], [5.002, 7.804, 5.915], [8.697, 2.614, 5.431], [0.054, 7.048, 10.298], [8.28, 0.032, 5.458], [10.357, 0.32, 9.962], [7.458, 0.09, 12.481], [4.422, 4.07, 11.41], [9.05, 0.094, 9.042], [7.79, 1.326, 11.562], [9.764, 6.128, 14.833], [6.719, 10.214, 5.862], [3.318, 1.574, 5.603], [5.481, 2.404, 7.387], [1.27, 1.532, 12.021], [1.062, 1.328, 10.484], [8.514, 4.124, 5.989], [2.342, 0.464, 9.925], [6.064, 8.851, 5.237], [6.006, 3.84, 11.104], [5.846, 7.5, 12.033], [1.253, 4.799, 7.698], [9.608, 7.297, 13.777], [6.319, 2.384, 21.052], [9.05, 9.243, 18.754], [7.783, 2.382, 22.444], [4.942, 9.758, 16.971], [7.677, 4.151, 19.221], [1.066, 5.884, 21.055], [1.066, 9.389, 21.051], [1.068, 2.387, 21.061], [9.041, 9.397, 20.854], [3.83, 7.638, 22.81], [7.323, 9.833, 17.948], [8.562, 3.821, 14.03], [5.053, 2.287, 17.222], [6.636, 4.13, 22.874], [3.793, 9.398, 20.855], [0.577, 0.635, 16.754], [3.983, 2.113, 13.903], [3.828, 4.136, 22.821], [5.206, 7.632, 21.345], [7.788, 5.881, 22.443], [6.175, 1.639, 14.78], [1.391, 7.637, 22.863], [9.044, 2.385, 20.862], [5.2, 0.634, 21.344], [6.473, 3.846, 17.64], [8.437, 4.503, 16.978], [6.029, 4.603, 15.531], [10.45, 0.637, 21.346], [4.798, 0.606, 19.281], [6.294, 8.1, 17.303], [3.579, 9.504, 18.63], [6.641, 7.632, 22.87], [3.878, 5.952, 18.726], [6.447, 0.696, 16.585], [7.788, 9.386, 22.44], [3.714, 2.272, 18.712], [9.89, 0.656, 19.081], [2.386, 0.797, 18.24], [2.538, 5.884, 22.44], [6.315, 9.384, 21.055], [2.537, 2.386, 22.449], [9.076, 4.136, 22.817], [10.312, 4.136, 19.284], [1.384, 0.634, 22.873], [10.325, 2.472, 17.018], [5.969, 7.11, 15.508], [1.628, 4.218, 15.965], [4.979, 4.118, 19.204], [9.075, 0.634, 22.819], [10.253, 7.559, 19.264], [5.578, 5.872, 17.413], [9.074, 5.693, 18.657], [6.633, 0.634, 22.869], [7.333, 9.496, 15.362], [3.826, 0.637, 22.817], [1.387, 4.138, 22.875], [10.453, 7.637, 21.342], [9.158, 2.592, 18.696], [1.185, 7.538, 17.654], [10.452, 4.134, 21.349], [7.929, 7.395, 18.198], [9.043, 5.887, 20.858], [9.08, 7.638, 22.811], [3.795, 5.882, 20.858], [2.537, 9.389, 22.439], [3.793, 2.389, 20.863], [5.2, 4.131, 21.349], [0.045, 5.92, 17.27], [6.317, 5.88, 21.058], [10.098, 4.358, 15.657], [5.049, 7.823, 18.965], [9.261, 0.293, 15.754], [2.548, 7.597, 19.122], [10.058, 4.795, 11.876], [6.68, 3.409, 14.056], [1.804, 0.707, 15.276], [1.987, 2.019, 13.718], [6.431, 9.394, 13.54], [5.818, 5.856, 15.973], [3.328, 10.0, 15.497], [4.905, 1.229, 14.209], [2.708, 6.098, 17.014], [7.522, 2.045, 17.587], [10.475, 9.188, 17.354], [2.715, 4.112, 18.15], [9.493, 8.754, 14.506], [8.731, 9.686, 15.194], [4.765, 10.326, 14.2], [2.264, 4.743, 16.983], [4.357, 6.279, 10.167]]}, "structure_after_r2SCAN": {"cell_angstrom": [10.5, 10.5, 28.0], "elements": "O O O O Si O Si O O O O O Si O O Si Si Si O Si Si O O O Si O Si O O Si O O O Si O O O O O Si Si O O Si O O O O O Si Si O O O O O O Si Si O Si O O O Si Si O O Si O O Si O Hf Hf O O O O O O O O O O O O Hf O O Hf Hf O O O Hf Hf O O Hf O Hf Hf O Hf Hf Hf Hf O O Hf O Hf O O O O O O O O O O Hf O O O O Hf Hf Hf Hf O O O O Hf O Hf O O Hf O O O O Mg O Mg Mg B Mg B O O O O O B O B O", "tags": "010011110010000101000110111100010010000011101100100010111111000110101101212112222211122112221222111211121121112222121111211121222112122222212111111111111111111111", "positions_angstrom": [[7.958, 3.794, 7.485], [6.018, 8.47, 9.864], [5.118, 6.359, 5.185], [9.864, 5.05, 5.934], [2.974, 9.583, 9.443], [0.97, 2.787, 9.686], [3.448, 4.96, 10.434], [6.576, 2.444, 11.821], [9.252, 0.925, 7.636], [0.346, 1.408, 5.504], [2.072, 5.492, 11.123], [6.62, 9.999, 7.499], [1.799, 3.466, 8.448], [5.679, 4.941, 7.274], [5.818, 0.955, 5.326], [0.556, 6.039, 11.435], [1.825, 1.175, 6.181], [4.849, 7.699, 10.698], [1.164, 7.209, 6.392], [4.845, 2.131, 5.877], [5.746, 4.946, 5.641], [6.357, 3.69, 9.542], [9.117, 2.246, 11.709], [1.703, 10.051, 6.187], [9.748, 3.422, 12.653], [2.69, 8.681, 16.612], [7.316, 6.574, 11.61], [6.848, 5.023, 11.779], [5.318, 7.782, 7.515], [0.31, 5.913, 6.966], [3.46, 8.271, 5.84], [0.521, 3.27, 13.655], [8.858, 8.914, 8.666], [5.643, 9.071, 8.448], [3.489, 8.6, 10.704], [2.117, 8.838, 8.265], [7.311, 4.863, 5.176], [4.976, 3.59, 5.125], [1.847, 2.175, 7.469], [2.095, 8.552, 6.667], [9.283, 7.408, 9.282], [0.509, 7.019, 12.738], [7.826, 0.786, 9.873], [9.296, 1.217, 6.007], [8.284, 7.132, 12.762], [3.173, 4.068, 9.111], [4.357, 10.012, 8.766], [9.771, 6.56, 7.991], [7.996, 6.801, 10.146], [6.4, 3.652, 7.958], [5.002, 7.804, 5.915], [8.697, 2.614, 5.431], [0.04, 7.082, 10.283], [8.28, 0.032, 5.458], [10.34, 0.297, 9.929], [7.559, 0.021, 12.37], [4.432, 4.038, 11.375], [9.04, 0.074, 9.007], [7.818, 1.271, 11.452], [9.746, 6.002, 14.702], [6.719, 10.214, 5.862], [3.318, 1.574, 5.603], [5.481, 2.404, 7.387], [1.269, 1.429, 11.973], [1.054, 1.292, 10.437], [8.514, 4.124, 5.989], [2.338, 0.458, 9.859], [6.064, 8.851, 5.237], [6.013, 3.792, 11.084], [5.888, 7.458, 11.993], [1.253, 4.799, 7.698], [9.672, 7.182, 13.663], [6.47, 2.171, 20.733], [9.198, 9.029, 18.433], [7.934, 2.168, 22.125], [5.082, 9.538, 16.665], [7.812, 3.965, 18.956], [1.217, 5.671, 20.736], [1.217, 9.175, 20.732], [1.22, 2.174, 20.742], [9.192, 9.184, 20.535], [3.981, 7.425, 22.492], [7.439, 9.613, 17.721], [8.659, 3.657, 13.864], [5.186, 2.073, 16.95], [6.787, 3.916, 22.555], [3.944, 9.185, 20.536], [0.685, 0.448, 16.523], [4.099, 1.938, 13.708], [3.979, 3.923, 22.502], [5.357, 7.419, 21.026], [7.939, 5.668, 22.124], [6.278, 1.38, 14.56], [1.542, 7.424, 22.544], [9.195, 2.172, 20.543], [5.351, 0.421, 21.025], [6.596, 3.638, 17.38], [8.583, 4.277, 16.738], [6.151, 4.361, 15.29], [10.601, 0.424, 21.027], [4.936, 0.389, 18.963], [6.451, 7.895, 16.963], [3.738, 9.277, 18.313], [6.792, 7.419, 22.551], [4.029, 5.75, 18.412], [6.595, 0.488, 16.364], [7.939, 9.172, 22.121], [3.833, 2.051, 18.403], [10.045, 0.454, 18.747], [2.512, 0.568, 17.933], [2.689, 5.671, 22.121], [6.466, 9.17, 20.736], [2.688, 2.172, 22.13], [9.227, 3.923, 22.499], [10.458, 3.932, 18.981], [1.535, 0.421, 22.554], [10.465, 2.301, 16.719], [6.1, 6.865, 15.181], [1.801, 4.004, 15.637], [5.115, 3.914, 18.902], [9.226, 0.42, 22.5], [10.402, 7.35, 18.951], [5.73, 5.685, 17.126], [9.214, 5.498, 18.361], [6.784, 0.421, 22.55], [7.405, 9.235, 15.142], [3.977, 0.424, 22.498], [1.538, 3.925, 22.556], [10.604, 7.424, 21.023], [9.291, 2.407, 18.394], [1.343, 7.316, 17.349], [10.603, 3.92, 21.03], [8.106, 7.196, 17.837], [9.194, 5.674, 20.539], [9.231, 7.425, 22.492], [3.946, 5.669, 20.539], [2.688, 9.176, 22.12], [3.944, 2.176, 20.544], [5.351, 3.917, 21.03], [0.232, 5.667, 17.006], [6.468, 5.667, 20.74], [10.232, 4.189, 15.419], [5.197, 7.615, 18.651], [9.229, 0.135, 15.643], [2.686, 7.377, 18.83], [10.056, 4.763, 11.698], [6.791, 3.159, 13.874], [1.889, 0.523, 15.041], [2.107, 1.958, 13.593], [6.524, 9.208, 13.295], [5.962, 5.63, 15.687], [3.412, 9.773, 15.168], [4.998, 1.015, 13.967], [2.868, 5.881, 16.709], [7.644, 1.86, 17.343], [10.64, 8.973, 17.047], [2.872, 3.888, 17.826], [9.628, 8.657, 14.345], [8.794, 9.517, 15.017], [4.836, 10.12, 13.877], [2.43, 4.527, 16.662], [4.408, 6.255, 10.126]]}, "run_times": ["melt and quench of 2 cells with the learned potential PET-MAD, 64 runs (162 atoms): 2,674 to 4,575 s each on 4 vCPUs (AMD EPYC, Intel Xeon).", "r²SCAN relaxation, 128 runs (162 atoms): 99 to 1,332 s each on 16 vCPUs (AMD EPYC, Intel Xeon).", "HSE06 single point, 4 runs (162 atoms): 365 to 832 s each on 16 vCPUs (AMD EPYC, Intel Xeon)."]}